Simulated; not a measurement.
{"formula": "Fe2Ni9Ga", "space_group": "P4/mmm", "property": "electric field gradients and quadrupole couplings", "method": {"name": "r²SCAN", "program": "our DFT code", "known_error": "In our tests on 74 crystals, none a known magnet or with a U, 83 quadrupole couplings lay typically 10% from the measured ones, but small ones can be far off, and in four salts with nearly degenerate d orbitals Fe's Mössbauer splittings were mostly 1.6 to 3 times too large."}, "notes": ["The gradients are for atoms at rest. Vzz is the tensor's principal value of largest size. A coupling is the size of eQVzz/h, for the isotope's tabulated quadrupole moment Q (Stone, IAEA, INDC(NDS)-0833, 2021). A site's number counts its element's sites in the structure's order.", "The gradient at Ni1, Ni2, Ni3 and Ni4 is less sure than the known error says. In our repeats of gradients over 0.3 × 10²¹ V/m² that passed our other checks, our DFT code's and VASP's sizes differed by over a quarter at 17 of 48 sites of Ni and 12 of 44 of Ir, against 4% of all others.", "The gradients are those of the magnetic state, whose order, uneven filling of the orbitals or slight distortion can give a site a gradient or an asymmetry that the structure's symmetry forbids. Where it makes a site's atoms differ, the largest is given. An NQR line leaves out the hyperfine field of that order, which would split it.", "The remaining notes are on the crystal's structure and ground state.", "r²SCAN can give a metal moments that are too large, or that the real one lacks, and can choose the wrong order."], "caution": "Some of these results are doubtful; see the notes after them.", "values": {"sites": {"Fe": {"Vzz_1e21_V_per_m2": 0.35, "asymmetry": 0.0}, "Ni1": {"Vzz_1e21_V_per_m2": -1.25, "asymmetry": 0.0, "isotope": "61Ni", "quadrupole_coupling_size_MHz": 4.9, "highest_NQR_line_MHz": 2.45}, "Ni2": {"Vzz_1e21_V_per_m2": 1.05, "asymmetry": 0.37, "isotope": "61Ni", "quadrupole_coupling_size_MHz": 4.11, "highest_NQR_line_MHz": 2.1}, "Ni3": {"Vzz_1e21_V_per_m2": 0.7, "asymmetry": 0.0, "isotope": "61Ni", "quadrupole_coupling_size_MHz": 2.76, "highest_NQR_line_MHz": 1.38}, "Ni4": {"Vzz_1e21_V_per_m2": -0.4, "asymmetry": 0.63, "isotope": "61Ni", "quadrupole_coupling_size_MHz": 1.58, "highest_NQR_line_MHz": 0.84}, "Ga": {"Vzz_1e21_V_per_m2": 0.04, "asymmetry": 0.0, "Vzz_axis": "along c", "isotope": "69Ga", "quadrupole_coupling_size_MHz": 0.166, "highest_NQR_line_MHz": 0.083}}}, "structure": {"cell": {"a": 3.524, "c": 10.558}, "sites": [["Fe", "2g", 0, 0, 0.3335], ["Ni", "1c", 0.5, 0.5, 0], ["Ni", "2e", 0, 0.5, 0.5], ["Ni", "2h", 0.5, 0.5, 0.3344], ["Ni", "4i", 0, 0.5, 0.1701], ["Ga", "1a", 0, 0, 0]], "relaxed_in": "r²SCAN", "starting_structure": "a calculated one from the Alexandria database"}, "ground_state": {"method": "r²SCAN", "program": "our DFT code", "energy_above_hull_meV_per_atom": 0, "magnetic_order": "ferromagnetic"}, "notes_on_the_results": {"notes": ["At Ga, a coarser mesh of k-points changes the gradient by 26%.", "By Löwdin's projections, Ga's p orbital along the axis of Vzz holds 0.96 electrons, and the two across it 0.90 each on average. These counts move charge from anions to cations, so they compare only between sites with like neighbours, and to about 0.03 electron. In our tests an imbalance of under 0.2 electron followed the gradient poorly.", "At Fe, Ni1, Ni2, Ni3 and Ni4, a coarser mesh of k-points may change the gradient by up to a quarter, or by 0.04 × 10²¹ V/m² where it is small."]}, "run_times": {"this_property": ["Our DFT code, r²SCAN single point with electric field gradients, 2 runs (12 atoms, spin-polarised): 48 s (726 k-points) and 56 s (1,352 k-points) on 16 vCPUs.", "Our DFT code, r²SCAN single point (12 atoms, 726 k-points, spin-polarised): 74 s on 16 vCPUs (Intel Xeon).", "Together these used 47 vCPU-minutes."]}}